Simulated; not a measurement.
{"formula": "Mg8RhIr2", "space_group": "Immm", "property": "plasma frequency and Fermi velocity", "method": {"name": "r²SCAN", "program": "The DFT code and BoltzTraP2 26.3.1", "known_error": "In our tests on 28 metals, its plasma frequencies missed the measured ones by 13% in the median and were mostly too high, most of all in the magnets Fe and FeSn, at 1.7 and 2.6 times the measured."}, "notes": ["BoltzTraP2 interpolated the bands from 1272 irreducible k-points. The sums over the Fermi surface are at 300 K, without spin–orbit coupling. The plasma frequency is Drude's, unscreened. All electrons are taken to have one mean free path λ, which isn't calculated. Correlations that make electrons heavier are left out."], "structure": {"cell": {"a": 4.354, "b": 7.193, "c": 12.293}, "sites": [["Mg", "4g", 0, 0.3116, 0], ["Mg", "4i", 0, 0, 0.1452], ["Mg", "8l", 0, 0.2169, 0.3434], ["Rh", "2b", 0, 0.5, 0.5], ["Ir", "4j", 0.5, 0, 0.3042]], "relaxed_in": "r²SCAN", "starting_structure": "a calculated one from the Alexandria database"}, "values": {"plasma_frequency_eV": 4.38, "rms_fermi_velocity_1e5_m_per_s": 5.77, "resistivity_times_mean_free_path_1e-16_ohm_m2": 15.7, "lowest_plasma_frequency_eV": 3.35, "highest_plasma_frequency_eV": 5.08, "resistivity_times_mean_free_path_along_best_axis_1e-16_ohm_m2": 12.5, "resistivity_times_mean_free_path_along_worst_axis_1e-16_ohm_m2": 25.3}, "ground_state": {"method": "r²SCAN", "program": "dft", "energy_above_hull_meV_per_atom": 40, "magnetic_order": "none"}, "notes_on_the_results": {"notes": ["The plasma frequency is 5.08 eV along a, 4.52 along b and 3.35 along c, with a root mean square of 4.38. On their own k-mesh, these sums have 0.39 states per eV and atom at the Fermi level.", "The resistivity times λ is 12.5 × 10⁻¹⁶ Ω m² along a, 13.9 along b and 25.3 along c, with a harmonic mean of 15.7."]}, "run_times": {"this_property": ["r²SCAN single point with band energies, 7 runs (11 atoms, 240 k-points): from 8 s (bands at 77 k-points) to 27 s (bands at 1,272 k-points) on 16 vCPUs (AMD EPYC), summing to 1.9 min.", "BoltzTraP2, band interpolation and Boltzmann transport, 4 runs (11 atoms, 6 bands): from 6 s (188 irreducible k-points) to 11 s (1,272 irreducible k-points) on 4 vCPUs (AMD EPYC), summing to 32 s.", "Together these used 32 vCPU-minutes."]}}